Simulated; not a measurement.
{"formula": "YNiSi3", "space_group": "Cmmm", "property": "sound speeds, the Debye temperature, and rough estimates of the thermal conductivity", "method": {"name": "Christoffel's equation for sound, starting from the crystal as relaxed in rVV10", "program": "VASP 6.6.1", "in_general": "The elastic constants, from strained cells in the ground state's own method, give the speeds and the Debye temperature. Cahill's model gives the conductivity of a glass, and Slack's formula a rough one for the crystal, with no scattering calculated and the anharmonicity guessed from Poisson's ratio. In our test on 51 measured crystals, with r²SCAN's elastic constants, Slack's was typically off by a factor of 2.6, either way. The ground state's own program gives the stresses. Our own scripts fit the elastic constants to them, and apply the published formulas."}, "caution": "Some of these results are doubtful; see the notes after them.", "structure": {"cell": {"a": 3.967, "b": 21.111, "c": 3.992}, "sites": [["Y", "4i", 0, 0.1688, 0], ["Ni", "4j", 0, 0.3899, 0.5], ["Si", "4i", 0, 0.444, 0], ["Si", "4j", 0, 0.0561, 0.5], ["Si", "4j", 0, 0.2819, 0.5]], "relaxed_in": "rVV10", "starting_structure": "a calculated one from the Materials Project"}, "values": {"longitudinal_sound_speed_of_a_polycrystal_in_km/s": null, "shear_sound_speed_of_a_polycrystal_in_km/s": null, "Debye_mean_of_the_sound_speeds_in_km/s": null, "highest_sound_speed_in_any_direction_in_km/s": null, "lowest_sound_speed_in_any_direction_in_km/s": null, "acoustic_impedance_of_a_polycrystal_in_MRayl": null, "Debye_temperature_from_the_elastic_constants_in_K": null, "least_lattice_thermal_conductivity_at_300_K_by_Cahill's_model_in_W/(m_K)": null, "lattice_thermal_conductivity_at_300_K_by_Slack's_formula_in_W/(m_K)": null}, "notes_on_the_results": {"notes": ["Sound, from the elastic constants by VASP's rVV10: not settled, since a strained cell's calculation failed."]}, "run_times": {"this_calculation": ["The learned potential PET-OMat, finite-difference Hessian to precondition DFT's relaxation, 4 runs (10 atoms): 8 to 10 s each on 4 vCPUs (Intel Xeon), summing to 37 s.", "VASP, rVV10 relaxation in a fixed cell for the elastic constants, 3 runs (10 atoms, 15×15×15 k-mesh): from 2.5 h (4 steps) to 3.8 h (7 steps) on 16 vCPUs (AMD EPYC), summing to 9.2 h.", "VASP, rVV10 relaxation in a fixed cell for the elastic constants, unfinished (10 atoms, 15×15×15 k-mesh): 6.0 h on 16 vCPUs (AMD EPYC).", "Together these used 243 vCPU-hours."]}}